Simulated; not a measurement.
{"formula": "AgGaSe2", "space_group": "I-42d", "property": "point defect", "of": {"defect": "Se on Ga's site"}, "method": {"name": "r²SCAN+rVV10 supercell at one k-point, searched from several starting structures in PBEsol, corrected for its size, and set against HSE06's band edges", "program": "VASP 6.6.1, with our DFT code for the band edges and the permittivity, and pydefect 0.10.1 for the correction"}, "notes": ["Charges from +3 to −3 were calculated, in a supercell of 48 atoms whose images lie 10.9 Å apart. There, at one mean-value k-point, away from Γ, VASP relaxed 29 defect structures with PBEsol, and then, with r²SCAN+rVV10, the best at each charge that the defect held. A relaxation stops, often at its first step in the second functional, once it is predicted to gain under 4 meV more in the first or 8 meV in the second, and that gain is counted. One that runs out of steps may have up to 50 meV left. The size correction (after Kumagai and Oba) uses a static permittivity of 10.4.", "The remaining notes are on the crystal's structure and ground state.", "r²SCAN+rVV10 puts Cu's and Ag's filled d levels too high, so such a compound's gap is typically 0.6 to 1.1 eV too narrow, and can close."], "caution": "Some of these results are doubtful; see the notes after them.", "structure": {"cell": {"a": 5.989, "c": 10.916}, "sites": [["Ag", "4a", 0, 0, 0], ["Ga", "4b", 0, 0, 0.5], ["Se", "8d", 0.2813, 0.25, 0.125]], "relaxed_in": "r²SCAN+rVV10", "starting_structure": "a calculated one from the Open Quantum Materials Database"}, "values": {"host_band_gap_eV": 1.44, "stable_charges": [1, 0, -1, -2], "transition_levels": [{"charges": "+1/0", "above_valence_band_eV": 0.48, "below_conduction_band_eV": 0.96}, {"charges": "0/-1", "above_valence_band_eV": 0.74, "below_conduction_band_eV": 0.7}, {"charges": "-1/-2", "above_valence_band_eV": 1.4, "below_conduction_band_eV": 0.04}], "formation_energy_with_fermi_level_at_valence_band_top_eV": {"+1": 1.23, "0": 1.71, "-1": 2.44, "-2": 3.85, "-3": 5.54}, "formation_energy_with_fermi_level_in_mid_gap_eV": 1.71, "growth_for_these_energies": {"favours_the_defect": "most", "chemical_potentials_from_elements_at_0_K_eV": {"Se": 0.0, "Ga": -1.8}, "in_equilibrium_with": ["elemental Se", "solid AgSe₂ (structure by analogy)"]}, "opposite_growth": {"chemical_potentials_from_elements_at_0_K_eV": {"Se": -0.65, "Ga": -0.77}, "in_equilibrium_with": ["elemental Ag", "solid Ga₂Se₃ from the Materials Project"], "adds_to_formation_energy_eV": 1.68}, "unpaired_electrons": {"+1": 0, "0": 1, "-1": 0, "-2": 1}, "capture_of_a_carrier": {"charge_before": -1, "captures": "hole", "zero_phonon_line_eV": 0.74, "relaxation_energy_eV": 0.19, "mean_phonon_energy_meV": 17, "huang_rhys_factor": null, "classical_barrier_to_nonradiative_capture_eV": 0.41, "emission_peak_if_radiative_eV": 0.55, "emission_width_at_300_K_eV": 0.24}}, "ground_state": {"method": "r²SCAN+rVV10", "program": "our DFT code", "energy_above_hull_meV_per_atom": 0, "magnetic_order": "none"}, "notes_on_the_results": {"notes": ["Aligned by the mean electrostatic potential, HSE06's valence-band top lies 0.35 eV below r²SCAN+rVV10's, and its conduction-band bottom 0.27 eV above r²SCAN+rVV10's, whose gap is 0.82 eV with the supercell's settings. Unless it is said below, a deep level stays put while those edges move, so its depth changes by that edge's shift.", "At a charge of +1, it has 4 Se at 2.54 to 2.59 Å, where Ga had 4 Se at 2.41 Å. At a charge of 0, with one unpaired electron and 65% of the atoms' spin on two Se, it has 4 Se at 2.52 to 3.03 Å, where Ga had 4 Se at 2.41 Å, and lies 0.7 Å off the site. At a charge of −1, it has 3 Se at 2.47 to 2.62 Å, where Ga had 4 Se at 2.41 Å (of which 1 Se is now 3.24 Å away), and lies 1.0 Å off the site. At a charge of −2, with one unpaired electron and 67% of the atoms' spin on two Se and one Ag, it has 1 Ga at 2.38 Å, 1 Se at 2.42 Å and 1 Ag at 2.67 Å, where Ga had 4 Se at 2.41 Å (of which 3 Se are now 3.05 to 3.64 Å away), and lies 2.1 Å off the site, and one Ag atom has moved 1.7 Å off its site, and two Se have formed a bond of 2.77 Å.", "At a charge of −1 the defect can capture a hole from the valence-band top, which frees 0.74 eV. The atoms then move, by 18.3 amu^½ Å in mass-weighted distance, and give 0.19 eV to phonons, so the emission peaks at 0.55 eV. Of that relaxation, 0.06 eV is the correction for the cell's size, mostly for the ions' polarisation beyond it. The motion and its forces are only those within the cell. By the forces that set off that motion, the phonons' mean energy is 17 meV, and so the Huang–Rhys factor is 11. That makes the band 0.13 eV wide at half its height in the cold, and 0.24 eV at 300 K. The two states' parabolas cross 0.41 eV up, which is the classical barrier to capture without light. Any error in HSE06's gap passes into these energies. Stiff modes rule the phonons' mean energy, and far softer ones the atoms' motion, so that Huang–Rhys factor can't be trusted. In our tests in GaN, this method's emission peaks were 0.15 to 0.9 eV too low.", "That near the conduction-band bottom, and at so high a charge, (−1/−2) may not lie in the gap at all, given the error of the correction for the cell's size.", "At a charge of −3, where it isn't stable, the last carriers may be the band's own, which only so small a cell holds near the defect. The level (−1/−2) lies inside r²SCAN's own conduction band, and would leave the gap if it moved with that edge to HSE06's. At a charge of −2 it has moved so far that it is really an interstitial beside a vacancy. Only the nearest neighbours are listed, so longer bonds may be left out.", "The remaining notes are on the crystal's structure and ground state.", "The crystal's relaxation began in space group Cc with 8 atoms in the primitive cell, and ended within 0.03 Å of the higher symmetry of space group I-42d.", "An estimate puts this formula's other structure higher. It rests on a stored DFT result in our DFT code's r²SCAN+rVV10."], "on_the_method": {"known_error": "This sort of defect wasn't checked systematically, but donors' levels deeper than 0.1 eV were 0.4 eV from measured ones on average, and anion vacancies' 0.6 eV; formation energies were 0.5 eV off for Schottky and Frenkel pairs, nearly all in halides, and a like calculation of neutral oxygen vacancies was 0.8 eV off."}}, "run_times": {"this_property": ["Our DFT code, r²SCAN single point, 2 runs (8 atoms): 10 s (60 k-points) and 26 s (200 k-points) on 4 vCPUs (AMD EPYC).", "Our DFT code, r²SCAN single point with band energies (8 atoms, 120 k-points, bands at 172 k-points): 15 s on 16 vCPUs (AMD EPYC).", "Our DFT code, r²SCAN single point with band energies, 2 runs (8 atoms): 17 s (5×5×5 k-mesh, bands at 4 k-points) and 19 s (120 k-points, bands at 5 k-points) on 4 vCPUs (AMD EPYC).", "Our DFT code, HSE06 single point with band energies (8 atoms, 75 k-points, bands at 3 k-points): 1.8 min on 16 vCPUs (AMD EPYC).", "Our DFT code, r²SCAN DFPT Γ-point phonons, permittivity and Born charges with their ground state (8 atoms, 120 k-points, further k-points of its own for the field's response): 1.8 min on 16 vCPUs (AMD EPYC).", "pydefect, finite-size charge corrections, 31 runs: 2 to 5 s each on 4 vCPUs, summing to 80 s.", "Its runs, timed or not, include those on the perfect crystal, and any on an element, but not those behind its hull of competing phases."]}}